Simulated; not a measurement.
{"formula": "IrSnBi", "space_group": "F-43m", "property": "band gap", "method": {"name": "HSE06, without phonons or spin–orbit coupling", "program": "dft", "known_error": "In our tests HSE06 closed several narrow gaps, of up to 0.3 eV, and an optical one of 0.75 eV. A zero can also be false where the real crystal has a lower symmetry."}, "structure": {"cell": {"a": 6.539}, "sites": [["Ir", "4a", 0, 0, 0], ["Sn", "4c", 0.25, 0.25, 0.25], ["Bi", "4d", 0.75, 0.75, 0.75]], "relaxed_in": "r²SCAN", "starting_structure": "a calculated one from the Alexandria database"}, "values": {"band_gap_eV": 0.0, "band_gap_with_spin_orbit_eV": null}, "ground_state": {"method": "r²SCAN", "program": "dft", "energy_above_hull_meV_per_atom": 131, "band_gap_eV": 0.0, "band_gap_with_spin_orbit_eV": 0.0, "magnetic_order": "none"}, "notes_on_the_results": {"notes": ["HSE06 with spin–orbit coupling wasn't run, since so plain a metal would have no gap with it either.", "The remaining notes are on the crystal's structure and ground state.", "Spin–orbit coupling takes the ground state's density of states at the Fermi level from 0.58 to 0.44 per eV per atom."]}, "run_times": {"this_property": ["HSE06 single point with band energies (3 atoms, 6×6×6 k-mesh, bands at 4 k-points): 15 s on 16 vCPUs (Intel Xeon)."]}}